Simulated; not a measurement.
{"formula": "MnV2O6", "space_group": "C2/m", "property": "magnetic ground state among collinear orders", "method": {"name": "r²SCAN+U (U = 1.7 eV on Mn and 1 eV on V)", "program": "dft", "known_error": "On oxides and halides with a U in our tests, it told rightly whether a magnet has a net moment or is an antiferromagnet in 158 of 184, missed measured ordered moments by 0.3 μB on average, and gave an order to 10 of 11 that really have none."}, "notes": ["The moments are spins alone, and a site's is that within a sphere whose radius is about 0.4 of its atom's shortest bond.", "In our tests on oxides of divalent Mn or Ni, the gap in r²SCAN with a U was mostly too narrow, by up to 1.8 eV."], "caution": "Some of these results are doubtful; see the notes after them.", "values": {"magnetic_order": "ferromagnetic", "kind_of_order_is_decided_in_this_method": false, "net_moment_μB_per_formula_unit": 5.0, "magnetisation_T": 0.57, "site_moments_μB": {"Mn": 4.1, "V": 0.14}, "list_of_orders": [{"order": "spins opposed in none of the Mn–Mn pairs at 3.51 Å, none at 4.98 Å and all at 6.74 Å", "energy_meV_per_magnetic_atom": -0.1}, {"order": "spins opposed in none of the Mn–Mn pairs at 3.51 Å, none at 4.98 Å and half at 6.74 Å", "energy_meV_per_magnetic_atom": 0.0}, {"order": "parallel spins", "energy_meV_per_magnetic_atom": 0}, {"order": "spins opposed in none of the Mn–Mn pairs at 3.51 Å, all at 4.98 Å and all at 6.74 Å", "energy_meV_per_magnetic_atom": 4.3}, {"order": "spins opposed in all of the Mn–Mn pairs at 3.51 Å, half at 4.98 Å and all at 6.74 Å", "energy_meV_per_magnetic_atom": 14.8}]}, "structure": {"cell": {"a": 9.324, "b": 3.505, "c": 6.741, "beta": 112.88}, "sites": [["Mn", "2a", 0, 0, 0], ["V", "4i", 0.1891, 0, 0.6483], ["O", "4i", 0.0328, 0, 0.7125], ["O", "4i", 0.3062, 0, 0.435], ["O", "4i", 0.3439, 0, 0.8837]], "relaxed_in": "r²SCAN+U (U = 1.7 eV on Mn and 1 eV on V)", "starting_structure": "a measured one from the Crystallography Open Database"}, "measured": ["The measured magnetic order of its Mn atoms is antiferromagnetic, down to 5 K, by magnetisation measurements, on a polycrystal (Hsu et al., Crystals, 2025).", "A real order can be non-collinear, or repeat over a longer distance than any of the few arrangements that are calculated."], "ground_state": {"method": "r²SCAN+U", "program": "dft", "energy_above_hull_meV_per_atom": 0}, "notes_on_the_results": {"notes": ["By their coarse meshes of k-points, the list's energies can be several meV off.", "The magnetic order is undecided, since the lowest states are too close to rank with confidence. One of them has opposed spins and no net moment, and the values are for another.", "No state is clearly lower than this one, of those found from nine collinear starts. The list's distances and energies, per Mn, are from rougher runs with fewer k-points, on the structure relaxed from parallel spins. With the full k-points, and relaxed only where that promised a gain, the best other state lies 0.2 meV per Mn lower. That is so slight that parallel spins are shown by convention. The gap depends on the order: in r²SCAN+U and on the same k-points, another state, with opposed spins and no net moment, has a gap that is 0.29 eV wider. The list leaves out further states, from +4.9 up."]}}